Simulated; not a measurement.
{"formula": "BaSrCa2", "space_group": "Cm", "property": "relaxed structure and formation energy", "method": {"name": "r²SCAN", "program": "dft", "known_error": "On alloys and other crystals with few anions or none in our tests, it missed measured formation enthalpies by 0.05 eV per atom and volumes by 1.5% on average. Its competing phases and elements may have used any of our builds. Put on one zero, their energies agreed within 0.13 meV per atom in nine of ten, but about one magnetic run in fifty ended in another state."}, "notes": ["A learned potential took the relaxation's first steps, and DFT finished it. No distortion of lower symmetry was looked for, except any that an order of spins or orbitals brings, so the crystal may be unstable against one.", "The states at the Fermi level are averaged over about 0.1 eV.", "A label such as Ca1 counts that element's sites, in the structure's order."], "structure": {"cell": {"a": 13.879, "b": 4.187, "c": 7.327, "beta": 99.66}, "sites": [["Ba", "2a", 0, 0, 0], ["Sr", "2a", 0.2418, 0, 0.7313], ["Ca", "2a", 0.4923, 0, 0.491], ["Ca", "2a", 0.7527, 0, 0.2501]], "relaxed_in": "r²SCAN", "before_relaxation": {"source": "a calculated one from the Alexandria database", "space_group": "Cm", "cell": {"a": 13.731, "b": 4.147, "c": 7.167, "beta": 100.54}, "sites": [["Ba", "2a", 0, 0, 0], ["Sr", "2a", 0.241, 0, 0.7267], ["Ca", "2a", 0.4917, 0, 0.4894], ["Ca", "2a", 0.7524, 0, 0.2456]]}}, "values": {"formation_energy_eV_per_atom": null, "cohesive_energy_eV_per_atom": 2.0, "band_gap_eV": 0.0, "states_at_fermi_level_per_eV_per_atom": 0.6, "unenhanced_sommerfeld_coefficient_mJ_per_K2_per_mol_of_atoms": 1.41, "density_g_per_cm3": 2.41, "volume_Å3_per_atom": 52.47, "magnetic_order": "ferrimagnetic", "kind_of_order_is_decided_in_this_method": true, "net_moment_μB_per_formula_unit": 0.04, "dimensions_of_bonding": 3, "is_polar": true, "nearest_neighbours_Å": {"Ca–Ca": 4.07, "Sr–Ca": 4.12, "Ba–Ca": 4.15}, "neighbours": {"Ba": "7 Ca at 4.15 to 4.26 Å, 3 Sr (1 at 4.17 and 2 at 4.33 Å) and 2 Ba at 4.19 Å [cuboctahedron]", "Sr": "7 Ca at 4.12 to 4.32 Å, 3 Ba (1 at 4.17 and 2 at 4.33 Å) and 2 Sr at 4.19 Å [cuboctahedron]", "Ca1": "5 Ca (2 at 4.07, 2 at 4.19 and 1 at 4.28 Å), 3 Sr (1 at 4.15 and 2 at 4.18 Å) and 4 Ba (2 at 4.18 and 2 at 4.26 Å) [cuboctahedron]", "Ca2": "5 Ca (2 at 4.07, 2 at 4.19 and 1 at 4.28 Å), 4 Sr (2 at 4.12 and 2 at 4.32 Å) and 3 Ba (1 at 4.15 and 2 at 4.23 Å) [cuboctahedron]"}, "energy_above_hull_meV_per_atom": null}, "notes_on_the_results": {"notes": ["The energy above the hull has no value, since the competing phases weren't searched for spins that no one atom holds, which could lower them too. Nor were the elements, so the formation energy, which such spins could change by much of its size, has no value either.", "The spin density's absolute value adds up to 2.01 μB per formula unit, and the moments within atomic spheres, without their signs, to 0.03. Before it's relaxed, this state lies 31 meV per atom below the one without spin. DFT often gives a metal weak moments that the real one lacks, so this one's may not be real."]}, "run_times": {"relaxation_and_ground_state": ["The learned potential PET-MAD, first guess at the structure, which DFT may not use (4 atoms): 14 s on 4 vCPUs (AMD EPYC).", "r²SCAN single point, 3 runs (4 atoms): from 10 s (160 k-points, light settings) to 62 s (160 k-points, spin-polarised, light settings) on 4 vCPUs (Intel Xeon), summing to 1.8 min.", "r²SCAN relaxation (4 atoms, 96 k-points, 5 steps): 33 s on 4 vCPUs (Intel Xeon).", "r²SCAN relaxation, 2 runs (4 atoms): 8 s (200 k-points, 7 steps) and 40 s (1,024 k-points, 5 steps) on 16 vCPUs.", "r²SCAN single point, 18 runs: from 8 s (4 atoms, 80 k-points, light settings) to 15 min (4 atoms, 1,024 k-points, spin-polarised) on 4 vCPUs (Intel Xeon), summing to 45 min.", "r²SCAN relaxation (4 atoms, 200 k-points, spin-polarised, 7 steps): 7.1 min on 4 vCPUs (Intel Xeon).", "r²SCAN relaxation (4 atoms, 1,024 k-points, spin-polarised, 4 steps): 5.3 min on 16 vCPUs (Intel Xeon).", "r²SCAN single point with band energies (4 atoms, 1,024 k-points, bands at 282 k-points, spin-polarised): 6.4 min on 4 vCPUs (Intel Xeon).", "Together these used 5.7 vCPU-hours."]}}